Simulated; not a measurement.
{"formula": "C16H13BBrNO2", "space_group": "P2_1", "property": "Bader charges", "method": {"name": "r²SCAN+rVV10, with Bader's analysis of the density", "program": "our DFT code", "known_error": "In our tests on over 100 crystals, our DFT code's and VASP's mean charges of an element differed by 0.01 e in the median, and by about 0.3 e at most, in perchlorates, where our DFT code's match a calculation with all the electrons."}, "notes": ["Sites are numbered by element in the order of the structure's list, and are given only where an element's atoms differ by 0.05 e or more.", "A Bader charge is not an oxidation state: in a salt it's usually smaller, and in an alloy it also counts how the atoms share the space.", "Our own script averages the atoms' charges, and gives any maximum of the density on a bond between two like atoms of a non-metal or metalloid to those atoms.", "The remaining notes are on the crystal's structure and ground state.", "In a crystal of molecules, the gap in r²SCAN+rVV10 was typically 35 to 45% narrower than by G₀W₀ in our tests."], "values": {"mean_charges_e": {"C": 0.06, "H": 0.06, "B": 2.28, "O": -1.33, "N": -1.29, "Br": -0.11}, "charges_of_unlike_sites_e": {"C1": -0.03, "C2": -0.02, "C3": -0.04, "C4": 0.56, "C5": -0.06, "C6": -0.03, "C7": 0.45, "C8": -0.03, "C9": -0.67, "C10": 0.57, "C11": 0.47, "C12": 0.01, "C13": -0.04, "C14": -0.02, "C15": 0.02, "C16": -0.13, "H1": 0.07, "H2": 0.07, "H3": 0.07, "H4": 0.07, "H5": 0.07, "H6": 0.07, "H7": 0.03, "H8": 0.08, "H9": 0.04, "H10": 0.06, "H11": 0.06, "H12": 0.04, "H13": 0.05}, "mean_basin_volumes_Å3": {"C": 10.1, "H": 6.6, "B": 2.1, "O": 15.9, "N": 17.6, "Br": 35.4}}, "structure": {"cell": {"a": 4.061, "b": 10.594, "c": 15.76, "beta": 93.78}, "sites": [["C", "2a", -0.0262, 0, 0.1681], ["C", "2a", 0.0594, 0.2696, 0.8083], ["C", "2a", -0.0009, 0.6485, 0.1628], ["C", "2a", 0.0393, 0.8711, 0.1424], ["C", "2a", 0.1866, 0.5269, 0.7629], ["C", "2a", 0.2061, 0.9468, 0.5457], ["C", "2a", 0.2195, 0.2899, 0.7262], ["C", "2a", 0.1599, 0.6322, 0.0885], ["C", "2a", 0.2104, 0.8417, 0.4919], ["C", "2a", 0.2576, 0.7388, 0.0445], ["C", "2a", 0.3111, 0.4282, 0.7058], ["C", "2a", 0.3668, 0.9453, 0.6261], ["C", "2a", 0.3862, 0.7348, 0.5207], ["C", "2a", 0.4316, 0.728, 0.9642], ["C", "2a", 0.4514, 0.2307, 0.3989], ["C", "2a", 0.5329, 0.8362, 0.6527], ["H", "2a", 0.0797, 0.0673, 0.8018], ["H", "2a", 0.0718, 0.0309, 0.5248], ["H", "2a", 0.0645, 0.0739, 0.1283], ["H", "2a", 0.23, 0.6238, 0.7446], ["H", "2a", 0.2081, 0.5387, 0.0642], ["H", "2a", 0.3599, 0.0267, 0.6674], ["H", "2a", 0.2703, 0.7593, 0.9099], ["H", "2a", 0.3151, 0.1474, 0.3774], ["H", "2a", 0.3539, 0.2904, 0.0327], ["H", "2a", 0.4374, 0.2296, 0.7243], ["H", "2a", 0.3956, 0.6523, 0.4801], ["H", "2a", 0.5088, 0.6314, 0.9526], ["H", "2a", 0.4217, 0.9381, 0.2965], ["B", "2a", 0.0137, 0.8465, 0.4046], ["O", "2a", 0.0054, 0.7514, 0.3453], ["O", "2a", 0.1682, 0.4503, 0.6205], ["N", "2a", 0.1952, 0.856, 0.0707], ["Br", "2a", 0.2645, 0.3318, 0.235]], "relaxed_in": "r²SCAN+rVV10", "starting_structure": "a measured one from the Crystallography Open Database"}, "ground_state": {"method": "r²SCAN+rVV10", "program": "our DFT code", "energy_above_hull_meV_per_atom": 265, "magnetic_order": "none"}, "notes_on_the_results": {"notes": ["The remaining notes are on the crystal's structure and ground state.", "Its volume ends 8% smaller than in the measured structure from which it began. The calculation leaves out thermal and zero-point expansion."]}, "run_times": {"this_property": ["Our DFT code, r²SCAN+rVV10 single point with Bader charges (68 atoms, 60 k-points): 32 s on 16 vCPUs (AMD EPYC)."]}}